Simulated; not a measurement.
{"formula": "Cs2MgPuBr6", "space_group": "Fm-3m", "property": "relaxed structure and formation energy", "method": {"name": "r²SCAN+rVV10", "program": "dft", "known_error": "On compounds of Pa to Cm in our tests, with or without rVV10, it missed over 50 measured formation enthalpies by 0.07 to 0.08 eV per atom and 147 volumes by 2.2% on average."}, "notes": ["A learned potential took the relaxation's first steps, and DFT finished it. No distortion of lower symmetry was looked for, except any that an order of spins or orbitals brings, so the crystal may be unstable against one.", "The values with spin–orbit coupling rest on a further run, with no atom moved and the spins started along c. All the others leave it out. With Pa to Cm we haven't tested the coupling's effect on the formation energy against measurement, and it can differ much between functionals and between programs.", "The hull is built from a list of measured and predicted phases of these elements, in the same method. Most of those were relaxed by a learned potential and then loosely by DFT, which in a few left the potential's cell as it was.", "In our tests the cohesive energies of Th to Cm missed by up to 1 eV per atom.", "The density takes Pu's mass number as 244.", "The formation energy is relative to bcc Cs, hcp Mg, distorted δ-Pu (not its usual form, antiferromagnetic in r²SCAN+rVV10, unlike the real metal) and solid Br₂.", "Our list of phases has no other structure of this formula, so none was compared.", "A partly filled 5f shell has several states in r²SCAN, and a calculation can end in one that is up to 0.1 eV per atom above the lowest, with another gap and another ranking of the magnetic orders. In our tests, r²SCAN put plutonium's dihalides, Pu₂Cl₅ and Pu₂Br₅ 50 to 150 meV per atom below mixtures of the metal and the trihalide. That is doubtful, since a study of the phase diagram of Pu and PuCl₃ found no lower chloride (Los Alamos report LADC-5728).", "The moments on plutonium are the spins alone, without the orbital moment, which opposes the spin and is usually as large or larger. The real moments on plutonium, and their order, may be quite different, or they may vanish. With five 5f electrons plutonium's real moment is about 1 μB at most, and with six it is zero, so a larger spin here doesn't mean a larger real moment.", "Plutonium has no stable isotope, so this crystal is radioactive.", "With spin–orbit coupling a gap in r²SCAN+rVV10 is usually too narrow, so it needn't be nearer the real one than the gap without.", "r²SCAN+rVV10 can choose the wrong magnetic order, or give one to a crystal that really has none."], "values": {"formation_energy_eV_per_atom": -1.888, "energy_above_hull_meV_per_atom": 28, "cohesive_energy_eV_per_atom": 3.48, "band_gap_eV": 0.22, "gap_is_direct": false, "least_direct_gap_eV": 0.25, "density_g_per_cm3": 4.81, "volume_Å3_per_atom": 35.02, "magnetic_order": "ferromagnetic", "kind_of_order_is_decided_in_this_method": true, "net_moment_μB_per_formula_unit": 6.0, "formation_energy_with_spin_orbit_eV_per_atom": -1.849, "band_gap_with_spin_orbit_eV": 0.0, "dimensions_of_bonding": 3, "is_polar": false, "nearest_neighbours_Å": {"Mg–Br": 2.65, "Pu–Br": 2.94, "Cs–Br": 3.96}, "neighbours": {"Cs": "12 Br at 3.96 Å [CsBr₁₂ cuboctahedron]", "Mg": "6 Br at 2.65 Å [MgBr₆ octahedron]", "Pu": "6 Br at 2.94 Å [PuBr₆ octahedron]", "Br": "1 Mg at 2.65 Å, 1 Pu at 2.94 Å and 4 Cs at 3.96 Å"}, "lowest_mixture_of_other_formulas": [{"formula": "Cs4Pu6Br19", "space_group": "I23", "share_of_atoms": 0.483, "formation_energy_eV_per_atom": -1.986, "structure_is_from": "Alexandria"}, {"formula": "CsMgBr3", "space_group": "P6_3/mmc", "share_of_atoms": 0.375, "formation_energy_eV_per_atom": -1.908, "structure_is_from": "the Materials Project"}, {"formula": "CsBr", "space_group": "Pm-3m", "share_of_atoms": 0.117, "formation_energy_eV_per_atom": -2.06, "structure_is_from": "the Materials Project"}, {"formula": "Mg", "share_of_atoms": 0.025}], "energy_above_that_mixture_meV_per_atom": 28}, "structure": {"cell": {"a": 11.189}, "sites": [["Cs", "8c", 0.25, 0.25, 0.25], ["Mg", "4a", 0, 0, 0], ["Pu", "4b", 0.5, 0.5, 0.5], ["Br", "24e", 0.237, 0, 0]], "relaxed_in": "r²SCAN+rVV10", "before_relaxation": {"source": "a calculated one from the Alexandria database", "space_group": "Fm-3m", "cell": {"a": 11.378}, "sites": [["Cs", "8c", 0.25, 0.25, 0.25], ["Mg", "4a", 0, 0, 0], ["Pu", "4b", 0.5, 0.5, 0.5], ["Br", "24e", 0.2387, 0, 0]]}}, "notes_on_the_results": {"notes": ["Through its 6 Br, Mg shares corners with 6 Pu. Through its 6 Br, Pu shares corners with 6 Mg. That count leaves out Cs.", "The band gap is indirect, from L to Γ. Both edges of the gap belong to the majority spin. The least direct gap within one spin lies at Γ. r²SCAN puts the filled 5f levels of plutonium too high and the empty ones too low, so the real gap may be much wider than r²SCAN's, as it was by 1.5 to 2 eV in our tests of three dioxides.", "With spin–orbit coupling any gap is at most 0.01 eV."]}, "run_times": {"relaxation_and_ground_state": ["The learned potential PET-OMat, first guess at the structure, which DFT may not use (10 atoms): 9 s on 4 vCPUs (AMD EPYC).", "r²SCAN+rVV10 single point, 10 runs (10 atoms, spin-polarised): from 36 s (4×4×4 k-mesh, light settings) to 75 s (3×3×3 k-mesh) on 4 vCPUs (Intel Xeon), summing to 8.9 min.", "r²SCAN+rVV10 single point, 8 runs (spin-polarised): from 19 s (10 atoms, 128 k-points, light settings) to 2.4 min (20 atoms, 64 k-points) on 16 vCPUs (Intel Xeon), summing to 6.2 min.", "r²SCAN+rVV10 relaxation, 5 runs (spin-polarised): from 56 s (10 atoms, 5×5×5 k-mesh, 5 steps) to 91 s (20 atoms, 64 k-points, 2 steps) on 16 vCPUs (Intel Xeon), summing to 6.3 min.", "r²SCAN+rVV10 single point with band energies, 2 runs (10 atoms, 5×5×5 k-mesh, spin-polarised): 25 s (bands at 61 k-points) and 32 s (bands at 19 k-points) on 16 vCPUs (Intel Xeon).", "r²SCAN+rVV10 single point with band energies (10 atoms, 50 k-points, bands at 12 k-points, spin-polarised): 1.8 min on 4 vCPUs (Intel Xeon).", "r²SCAN+rVV10+SOC single point with band energies (10 atoms, 50 k-points, bands at 12 k-points): 3.5 min on 16 vCPUs (Intel Xeon).", "Together these used 5.2 vCPU-hours."]}}